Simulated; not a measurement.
{"formula": "Lu2O3", "space_group": "Ia-3", "property": "relaxed structure and ground state", "method": {"name": "BLYP", "program": "dft", "in_general": "The crystal is relaxed with density functional theory in a plane-wave PAW code, using BLYP, a GGA functional, with spin. DFT starts from a learned potential's guess (PET-MAD or PET-OMat) where that lies near the starting structure, and from the starting structure too where the guess goes far. A few collinear magnetic orders are tried wherever a moment survives, and the relaxation keeps the starting symmetry unless such an order lowers it. All this is at 0 K, for perfectly ordered crystals, without zero-point energy, spin–orbit coupling, a Hubbard U or long-range dispersion forces."}, "values": {"volume_Å3_per_atom": 14.63, "density_g_per_cm3": 9.03, "formation_energy_eV_per_atom": -3.694, "band_gap_eV": 3.66, "least_direct_gap_eV": 3.66, "magnetic_order": "none"}, "structure": {"cell": {"a": 10.54}, "sites": [["Lu", "8a", 0, 0, 0], ["Lu", "24d", 0.2824, 0, 0.25], ["O", "48e", 0.0976, 0.1418, 0.6298]], "relaxed_in": "BLYP", "starting_structure": "a published one from the Crystallography Open Database, whose coordinates are uncertain", "before_relaxation": {"space_group": "Ia-3", "cell": {"a": 10.396}, "sites": [["Lu", "8a", 0, 0, 0], ["Lu", "24d", 0.28, 0, 0.25], ["O", "48e", 0.105, 0.135, 0.63]]}}, "measured": ["Measured at an unlisted temperature: a = 10.396 Å (Bommer, Zeitschrift für anorganische und allgemeine Chemie 241, 273, 1939; COD 1537844). Cells that old were often given in kX units, and so may be 0.2% too short. The relaxed volume is 4.2% larger. Only the cell is compared, since that entry's coordinates are uncertain."], "notes_on_the_results": {"notes": ["Relaxed Lu₂O₃: space group Ia-3, 40 atoms in the primitive cell, 14.63 Å³ per atom, 9.03 g/cm³", "Neighbours: Lu1 has 6 O at 2.27 Å [LuO₆ octahedron, angles 80 to 100°]. Lu2 has 6 O (2 at 2.22, 2 at 2.26 and 2 at 2.33 Å). O has 4 Lu at 2.22 to 2.33 Å. The shortest Lu–Lu distance is 3.49 Å.", "Formation energy: −3.694 eV per atom, from hcp Lu (space group P6_3/mmc) and O₂ molecules.", "Magnetism: no moments survive from a start with parallel spins.", "Band gap (BLYP): 3.66 eV, direct, at Γ."]}, "run_times": {"this_calculation": ["The learned potential PET-MAD, first guess at the structure, which DFT may not use (40 atoms): 10 s on 4 vCPUs (Intel Xeon).", "BLYP single point, 2 runs (40 atoms): 17 s (4×4×4 k-mesh) and 32 s (3×3×3 k-mesh, spin-polarised) on 4 vCPUs (AMD EPYC).", "BLYP relaxation (40 atoms, 3×3×3 k-mesh, 6 steps): 10 s on 16 vCPUs (AMD EPYC).", "BLYP single point with band energies (40 atoms, 3×3×3 k-mesh, bands at 25 k-points): 24 s on 16 vCPUs (Intel Xeon).", "BLYP single point with band energies (40 atoms, 3×3×3 k-mesh, bands at 2 k-points): 13 s on 4 vCPUs (AMD EPYC).", "Together these used 14 vCPU-minutes."]}}